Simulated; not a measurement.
{"formula": "Ba2Ge5Si3O18", "space_group": "P-6", "property": "Bader charges", "method": {"name": "r²SCAN, with Bader's analysis of the density", "program": "our DFT code", "known_error": "In our tests on over 100 crystals, our DFT code's and VASP's mean charges of an element differed by 0.01 e in the median, and by about 0.3 e at most, in perchlorates, where our DFT code's match a calculation with all the electrons."}, "notes": ["Sites are numbered by element in the order of the structure's list, and are given only where an element's atoms differ by 0.05 e or more.", "A Bader charge is not an oxidation state: in a salt it's usually smaller, and in an alloy it also counts how the atoms share the space.", "Our own script averages the atoms' charges, and gives any maximum of the density on a bond between two like atoms of a non-metal or metalloid to those atoms.", "The remaining notes are on the crystal's structure and ground state.", "The gap in r²SCAN is typically 20 to 30% too narrow, by our tests."], "structure": {"cell": {"a": 6.692, "c": 9.763}, "sites": [["Ba", "2g", 0, 0, 0.2532], ["Ge", "2h", "1/3", "2/3", 0.2579], ["Ge", "3j", 0.4496, 0.0247, 0], ["Si", "3k", 0.457, 0.4153, 0.5], ["O", "3j", 0.3845, 0.2518, 0], ["O", "3k", 0.4105, 0.1481, 0.5], ["O", "6l", 0.0987, 0.6666, 0.3628], ["O", "6l", 0.1152, 0.4237, 0.1487]], "relaxed_in": "r²SCAN", "starting_structure": "a calculated one from the Materials Project"}, "values": {"mean_charges_e": {"Ba": 1.71, "Ge": 2.56, "Si": 3.33, "O": -1.46}, "charges_of_unlike_sites_e": {"Ge1": 2.66, "Ge2": 2.5, "O1": -1.32, "O2": -1.69, "O3": -1.55, "O4": -1.32}, "mean_basin_volumes_Å3": {"Ba": 26.1, "Ge": 7.0, "Si": 2.8, "O": 15.4}}, "ground_state": {"method": "r²SCAN", "program": "our DFT code", "energy_above_hull_meV_per_atom": 12, "magnetic_order": "none"}, "run_times": {"this_property": ["Our DFT code, r²SCAN single point with Bader charges (28 atoms, 144 k-points): 19 s on 16 vCPUs (AMD EPYC)."]}}